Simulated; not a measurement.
{"formula": "TaNb4B6", "space_group": "Cmmm", "property": "Bader charges", "method": {"name": "r²SCAN, with Bader's analysis of the density", "program": "our DFT code", "known_error": "In our tests on over 100 crystals, our DFT code's and VASP's mean charges of an element differed by 0.01 e in the median, and by about 0.3 e at most, in perchlorates, where our DFT code's match a calculation with all the electrons."}, "notes": ["Sites are numbered by element in the order of the structure's list, and are given only where an element's atoms differ by 0.05 e or more.", "A Bader charge is not an oxidation state: in a salt it's usually smaller, and in an alloy it also counts how the atoms share the space.", "Our own script averages the atoms' charges, and gives any maximum of the density on a bond between two like atoms of a non-metal or metalloid to those atoms.", "Electrons between the atoms, as in an electride, count as an atom's unless the density has a maximum there.", "The values leave out spin–orbit coupling."], "structure": {"cell": {"a": 3.152, "b": 22.79, "c": 3.298}, "sites": [["Ta", "2a", 0, 0, 0], ["Nb", "4i", 0, 0.386, 0], ["Nb", "4j", 0, 0.1942, 0.5], ["B", "4i", 0, 0.2725, 0], ["B", "4j", 0, 0.0814, 0.5], ["B", "4j", 0, 0.4606, 0.5]], "relaxed_in": "r²SCAN", "starting_structure": "a calculated one from the Open Quantum Materials Database"}, "values": {"mean_charges_e": {"Ta": 1.56, "Nb": 1.08, "B": -0.98}, "charges_of_unlike_sites_e": {"B1": -1.08, "B2": -1.0, "B3": -0.86}, "mean_basin_volumes_Å3": {"Ta": 11.5, "Nb": 12.9, "B": 9.2}}, "ground_state": {"method": "r²SCAN", "program": "our DFT code", "energy_above_hull_meV_per_atom": 14, "magnetic_order": "none"}, "run_times": {"this_property": ["Our DFT code, r²SCAN single point with Bader charges (11 atoms, 880 k-points): 13 s on 16 vCPUs (AMD EPYC)."]}}